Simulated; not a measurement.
{"formula": "K2InPuO6", "space_group": "Fm-3m", "property": "Bader charges", "method": {"name": "r²SCAN+U (U = 1 eV on Pu), with Bader's analysis of the density", "program": "our DFT code", "known_error": "In our tests on over 100 crystals, our DFT code's and VASP's mean charges of an element differed by 0.01 e in the median, and by about 0.3 e at most, in perchlorates, where our DFT code's match a calculation with all the electrons."}, "notes": ["A Bader charge is not an oxidation state: in a salt it's usually smaller, and in an alloy it also counts how the atoms share the space.", "Our own script averages the atoms' charges, and gives any maximum of the density on a bond between two like atoms of a non-metal or metalloid to those atoms.", "The values leave out spin–orbit coupling.", "The remaining notes are on the crystal's structure and ground state.", "With spin–orbit coupling a gap in r²SCAN+U is usually too narrow, so it needn't be nearer the real one than the gap without.", "r²SCAN+U can choose the wrong magnetic order, or give one to a crystal that really has none."], "caution": "The crystal's structure or ground state is in some doubt; see the notes after the results.", "values": {"mean_charges_e": {"K": 0.86, "In": 2.02, "Pu": 2.77, "O": -1.08}, "mean_basin_volumes_Å3": {"K": 17.3, "In": 11.5, "Pu": 12.8, "O": 14.2}}, "structure": {"cell": {"a": 8.316}, "sites": [["K", "8c", 0.25, 0.25, 0.25], ["In", "4a", 0, 0, 0], ["Pu", "4b", 0.5, 0.5, 0.5], ["O", "24e", 0.2594, 0, 0]], "relaxed_in": "r²SCAN+U (U = 1 eV on Pu)", "starting_structure": "a calculated one from the Alexandria database"}, "ground_state": {"method": "r²SCAN+U", "program": "our DFT code", "energy_above_hull_meV_per_atom": 34, "magnetic_order": "antiferromagnetic"}, "notes_on_the_results": {"notes": ["The remaining notes are on the crystal's structure and ground state.", "The ground state's moments on plutonium are the spins alone, without the orbital moments that spin–orbit coupling brings. The real moments on plutonium, and their order, may be quite different, or they may vanish."]}, "run_times": {"this_property": ["Our DFT code, r²SCAN+U single point with Bader charges (20 atoms, 216 k-points, spin-polarised): 27 s on 16 vCPUs (Intel Xeon)."]}}